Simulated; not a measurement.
{"material": "amorphous BeO on Si", "family": "amorphous insulators on silicon, germanium and other cubic channels", "design": {"channel": "Si", "host": "Be", "guest": null, "share": 0.2, "nitrogen": 0}, "what": "one periodic stack of amorphous BeO and Si(001), with two interfaces", "formula": "Be84O100Si88", "method": "A stack is periodic, with two abrupt interfaces on Si(001), and has no native oxide, interlayer, hydrogen or fixed charge. The insulator has just enough extra anions to take the electrons of the faces' cut bonds. The insulator was melted and quenched between the faces by the learned potential PET-MAD, with every mass set to 25 u, under restraints that keep the channel whole, its back bonds free of anions, the anions apart and the film unpolarised. Then r²SCAN relaxed it for up to about eight steps at one k-point, with the channel's inner planes held, and lined up the two sides by the potentials at their atoms. The insulator's edges are medians over 6 cells of the glass alone, which PET-MAD quenched and r²SCAN relaxed. They are from PBE0 with 1/ε∞ of exact exchange, in one snapshot of PET-MAD's zero-point and 300 K vibrations. The channel's edges are HSE06's at r²SCAN's lattice, with the valence edge raised as spin–orbit coupling raises r²SCAN's. The code is our DFT code, but for the channel's lattice and spin–orbit shift and the glass's ε∞, which are VASP's.", "check_against_measurements": {"summary": "This method failed its check, against internal photoemission from one group on 12 channels and photoemission from seven groups on silicon. Between channels, a change in the insulator's conduction edge over the channel's valence edge was 0.68 eV off (root mean square), where 0.5 was allowed and predicting no change gives 0.70. A change of insulator was 0.69 eV off for electrons, against 0.64, and 0.87 for holes, against 0.92. Without silica, both were about twice as far off as predicting no change. Against internal photoemission, the conduction edges of insulators other than silica lay 0.5 eV too low on silicon, on average, and 0.5 eV too high on germanium. Barriers for holes were 0.7 eV too high on average, and Al₂O₃'s and HfO₂'s on silicon 0.9 to 2.3 eV too high. Nine of the alloy channels weren't compared, SiGe among them. The channel's gap, which the barrier for electrons subtracts, is unchecked, as are the density, the permittivity and the bonds.", "properties": {}}, "caveats": ["The potential feels no long-range field, and it sets where the ions near the interface end up, and so the interface's dipole. Melting eight pairs again in r²SCAN moved their mean barriers by up to 0.7 eV, and the standard errors leave that out.", "A stack has a gap if r²SCAN gives it over 0.3 eV at its one k-point. The others are averaged in, and the mean is unsound if they are the majority.", "By our own rule, a cell is partly crystallised if its cations' strongest Bragg peak is over half a perfect crystal's. Glassy ones have 0.15 to 0.4 of it, and some lie between.", "The hybrid's gaps of these glasses can miss those of real films by about 2 eV either way. Silica's is 9.9 eV against a measured 8.9 (Afanas'ev and Stesmans, 2000)."], "this_stack": {"electron_barrier_ev": 2.642, "hole_barrier_ev": 4.576, "r2scan_gap_at_one_k_point_ev": 1.236}, "mean_of_all_stacks": {"electron_barrier_ev": 2.825, "hole_barrier_ev": 4.393, "percent_with_a_gap": 90.0}, "partly_crystallised": false, "strongest_bragg_peak_of_the_cations": 0.128, "mean_atom_of_the_channel_faces": {"bonds_to_insulator_anions": 2.0, "bonds_to_insulator_cations": 0.0, "bonds_along_the_face": 0.0, "share_with_under_four_bonds": 0.0}, "largest_force_left_ev_angstrom": 0.066, "quench_ps": 14.7, "structure_from_learned_potential": {"lattice_angstrom": [[10.88, 0.0, 0.0], [0.0, 10.88, 0.0], [0.0, 0.0, 31.069]], "sites_fractional": [["Si", 0.0152, 0.0239, 0.4343], ["Si", 0.2253, 0.2279, 0.4394], ["Si", 0.9882, 0.4814, 0.4346], ["Si", 0.2785, 0.77, 0.4463], ["Si", 0.483, 0.9809, 0.4352], ["Si", 0.7904, 0.2701, 0.4369], ["Si", 0.5212, 0.5231, 0.4365], ["Si", 0.7278, 0.7281, 0.4336], ["Si", 0.1285, 0.3715, 0.3928], ["Si", 0.3709, 0.1249, 0.3951], ["Si", 0.1303, 0.8712, 0.3992], ["Si", 0.3775, 0.6325, 0.3957], ["Si", 0.6307, 0.3735, 0.397], ["Si", 0.8831, 0.1312, 0.389], ["Si", 0.623, 0.8735, 0.3916], ["Si", 0.8758, 0.6224, 0.3931], ["Si", 0.0056, 0.2547, 0.3471], ["Si", 0.2489, 0.9969, 0.3514], ["Si", 0.0034, 0.7516, 0.3522], ["Si", 0.2528, 0.5034, 0.3517], ["Si", 0.5015, 0.2502, 0.3524], ["Si", 0.7508, 0.0019, 0.3501], ["Si", 0.4979, 0.7507, 0.3488], ["Si", 0.7491, 0.498, 0.3501], ["Si", 0.125, 0.125, 0.3064], ["Si", 0.375, 0.375, 0.3064], ["Si", 0.125, 0.625, 0.3064], ["Si", 0.375, 0.875, 0.3064], ["Si", 0.625, 0.125, 0.3064], ["Si", 0.875, 0.375, 0.3064], ["Si", 0.625, 0.625, 0.3064], ["Si", 0.875, 0.875, 0.3064], ["Si", 0.0, 0.0, 0.2626], ["Si", 0.25, 0.25, 0.2626], ["Si", 0.0, 0.5, 0.2626], ["Si", 0.25, 0.75, 0.2626], ["Si", 0.5, 0.0, 0.2626], ["Si", 0.75, 0.25, 0.2626], ["Si", 0.5, 0.5, 0.2626], ["Si", 0.75, 0.75, 0.2626], ["Si", 0.125, 0.375, 0.2189], ["Si", 0.375, 0.125, 0.2189], ["Si", 0.125, 0.875, 0.2189], ["Si", 0.375, 0.625, 0.2189], ["Si", 0.625, 0.375, 0.2189], ["Si", 0.875, 0.125, 0.2189], ["Si", 0.625, 0.875, 0.2189], ["Si", 0.875, 0.625, 0.2189], ["Si", 0.0, 0.25, 0.1751], ["Si", 0.25, 0.0, 0.1751], ["Si", 0.0, 0.75, 0.1751], ["Si", 0.25, 0.5, 0.1751], ["Si", 0.5, 0.25, 0.1751], ["Si", 0.75, 0.0, 0.1751], ["Si", 0.5, 0.75, 0.1751], ["Si", 0.75, 0.5, 0.1751], ["Si", 0.125, 0.125, 0.1313], ["Si", 0.375, 0.375, 0.1313], ["Si", 0.125, 0.625, 0.1313], ["Si", 0.375, 0.875, 0.1313], ["Si", 0.625, 0.125, 0.1313], ["Si", 0.875, 0.375, 0.1313], ["Si", 0.625, 0.625, 0.1313], ["Si", 0.875, 0.875, 0.1313], ["Si", 0.0085, 0.9905, 0.0885], ["Si", 0.2526, 0.2491, 0.0877], ["Si", 0.0002, 0.5, 0.0872], ["Si", 0.2522, 0.7487, 0.0855], ["Si", 0.5009, 0.0022, 0.0855], ["Si", 0.7503, 0.2507, 0.0865], ["Si", 0.5004, 0.502, 0.0875], ["Si", 0.7447, 0.7583, 0.0887], ["Si", 0.1314, 0.3773, 0.0443], ["Si", 0.3816, 0.1322, 0.0415], ["Si", 0.1295, 0.8696, 0.0394], ["Si", 0.3798, 0.6267, 0.0413], ["Si", 0.6257, 0.381, 0.0429], ["Si", 0.886, 0.1202, 0.0484], ["Si", 0.63, 0.8839, 0.0403], ["Si", 0.8721, 0.6336, 0.0482], ["Si", 0.0279, 0.2246, 0.0059], ["Si", 0.2367, 0.025, 0.9996], ["Si", 0.9752, 0.7586, 0.9988], ["Si", 0.272, 0.4797, 0.9989], ["Si", 0.4859, 0.2806, 0.9968], ["Si", 0.7913, 0.9852, 0.0006], ["Si", 0.5234, 0.738, 0.9978], ["Si", 0.7301, 0.5359, 0.0043], ["Be", 0.4779, 0.0262, 0.6791], ["Be", 0.5237, 0.2833, 0.6573], ["O", 0.7573, 0.0128, 0.5269], ["O", 0.1625, 0.9428, 0.6418], ["O", 0.6288, 0.6357, 0.9851], ["O", 0.7395, 0.7463, 0.6903], ["O", 0.8807, 0.8703, 0.9861], ["O", 0.0766, 0.5291, 0.6149], ["Be", 0.4861, 0.1716, 0.8018], ["Be", 0.9582, 0.0087, 0.8595], ["Be", 0.6733, 0.0571, 0.5644], ["O", 0.5771, 0.9215, 0.6791], ["O", 0.6059, 0.0707, 0.7993], ["O", 0.9915, 0.1219, 0.6326], ["O", 0.8967, 0.7192, 0.6211], ["Be", 0.6138, 0.3941, 0.7091], ["O", 0.2484, 0.0139, 0.7851], ["O", 0.9199, 0.9157, 0.6703], ["O", 0.3968, 0.9756, 0.5489], ["Be", 0.3403, 0.8409, 0.9405], ["Be", 0.0783, 0.7058, 0.7617], ["O", 0.5749, 0.6481, 0.8823], ["Be", 0.0047, 0.7769, 0.8359], ["Be", 0.2268, 0.5757, 0.588], ["O", 0.0426, 0.3464, 0.7826], ["O", 0.4427, 0.2607, 0.6143], ["O", 0.5533, 0.2381, 0.9543], ["O", 0.0608, 0.5483, 0.4721], ["Be", 0.294, 0.186, 0.8551], ["O", 0.5473, 0.0232, 0.4805], ["O", 0.1995, 0.1538, 0.8899], ["Be", 0.8469, 0.7915, 0.662], ["O", 0.4713, 0.3699, 0.6965], ["O", 0.294, 0.5851, 0.7022], ["O", 0.2803, 0.2837, 0.4826], ["Be", 0.212, 0.7918, 0.627], ["O", 0.3362, 0.9868, 0.7121], ["O", 0.9925, 0.0948, 0.538], ["O", 0.185, 0.7918, 0.7392], ["Be", 0.2079, 0.4995, 0.7338], ["Be", 0.4659, 0.9888, 0.5914], ["O", 0.3232, 0.7912, 0.6616], ["Be", 0.6875, 0.2011, 0.7886], ["Be", 0.2105, 0.7841, 0.5388], ["O", 0.4229, 0.355, 0.5471], ["Be", 0.0889, 0.4387, 0.5719], ["O", 0.5266, 0.4914, 0.817], ["Be", 0.499, 0.2461, 0.7251], ["O", 0.3205, 0.4914, 0.6171], ["Be", 0.3253, 0.1582, 0.6207], ["Be", 0.5952, 0.8878, 0.6327], ["Be", 0.8427, 0.2363, 0.7372], ["Be", 0.0932, 0.1772, 0.5568], ["O", 0.5369, 0.1539, 0.6852], ["Be", 0.6176, 0.3947, 0.8364], ["Be", 0.4768, 0.5885, 0.8553], ["O", 0.213, 0.1168, 0.579], ["Be", 0.0253, 0.9512, 0.5391], ["Be", 0.3838, 0.3855, 0.5929], ["O", 0.73, 0.4472, 0.858], ["O", 0.8563, 0.3685, 0.7189], ["O", 0.8745, 0.5269, 0.7771], ["O", 0.636, 0.0973, 0.8924], ["O", 0.9639, 0.2974, 0.8576], ["O", 0.2922, 0.9783, 0.9522], ["O", 0.832, 0.2102, 0.7856], ["Be", 0.4913, 0.7755, 0.7778], ["O", 0.9551, 0.0906, 0.8998], ["Be", 0.5654, 0.9425, 0.7881], ["O", 0.2242, 0.7223, 0.5834], ["O", 0.5424, 0.7963, 0.5242], ["Be", 0.6072, 0.5802, 0.7843], ["O", 0.171, 0.4053, 0.6841], ["Be", 0.2905, 0.2845, 0.769], ["O", 0.9259, 0.8477, 0.5445], ["O", 0.7833, 0.2789, 0.9164], ["O", 0.3932, 0.0231, 0.6336], ["O", 0.1036, 0.7332, 0.6604], ["Be", 0.6525, 0.6353, 0.6985], ["Be", 0.8741, 0.3769, 0.944], ["O", 0.7665, 0.7917, 0.4796], ["O", 0.5268, 0.7767, 0.6134], ["Be", 0.4543, 0.7344, 0.6521], ["O", 0.9643, 0.7406, 0.7902], ["Be", 0.8448, 0.6552, 0.793], ["O", 0.6407, 0.2663, 0.7416], ["O", 0.0354, 0.0978, 0.8258], ["O", 0.8875, 0.3784, 0.4516], ["Be", 0.6773, 0.1952, 0.6948], ["O", 0.3424, 0.5967, 0.8407], ["Be", 0.2884, 0.4803, 0.6655], ["Be", 0.4732, 0.9144, 0.5117], ["O", 0.2765, 0.9271, 0.8712], ["Be", 0.2995, 0.943, 0.6639], ["Be", 0.656, 0.1097, 0.5017], ["Be", 0.2553, 0.9112, 0.7489], ["O", 0.375, 0.3775, 0.9847], ["O", 0.6652, 0.5218, 0.7315], ["O", 0.6042, 0.1704, 0.5463], ["Be", 0.15, 0.6561, 0.9446], ["Be", 0.1558, 0.1175, 0.8012], ["Be", 0.7965, 0.4703, 0.7441], ["Be", 0.0199, 0.6554, 0.6292], ["O", 0.1632, 0.9156, 0.5353], ["O", 0.2085, 0.206, 0.7355], ["O", 0.3838, 0.8794, 0.46], ["O", 0.2335, 0.7104, 0.4938], ["Be", 0.1345, 0.0873, 0.6287], ["O", 0.4779, 0.7934, 0.9497], ["O", 0.0545, 0.3041, 0.5749], ["Be", 0.9997, 0.4726, 0.7673], ["O", 0.4153, 0.1115, 0.843], ["Be", 0.1619, 0.5796, 0.5023], ["Be", 0.7155, 0.599, 0.8608], ["O", 0.2319, 0.2453, 0.8154], ["O", 0.7689, 0.0595, 0.9551], ["Be", 0.8236, 0.3356, 0.672], ["O", 0.6765, 0.3273, 0.6646], ["Be", 0.2021, 0.5971, 0.8475], ["Be", 0.6482, 0.8447, 0.7112], ["Be", 0.0567, 0.4306, 0.6523], ["Be", 0.0495, 0.1725, 0.874], ["Be", 0.8186, 0.802, 0.8867], ["O", 0.46, 0.6388, 0.7658], ["Be", 0.3772, 0.3721, 0.501], ["O", 0.9377, 0.3577, 0.6442], ["O", 0.7218, 0.7213, 0.5601], ["Be", 0.6973, 0.9941, 0.916], ["O", 0.2054, 0.5361, 0.958], ["Be", 0.8334, 0.3649, 0.8774], ["O", 0.8253, 0.6616, 0.8894], ["O", 0.4124, 0.1985, 0.761], ["Be", 0.2239, 0.7207, 0.6957], ["O", 0.093, 0.5688, 0.749], ["O", 0.9244, 0.9829, 0.4737], ["Be", 0.3485, 0.971, 0.8284], ["Be", 0.8519, 0.7607, 0.5747], ["Be", 0.6732, 0.7507, 0.5145], ["O", 0.1311, 0.723, 0.8513], ["O", 0.6949, 0.857, 0.9062], ["Be", 0.5734, 0.1219, 0.851], ["Be", 0.5045, 0.2517, 0.5644], ["Be", 0.3865, 0.5277, 0.7977], ["O", 0.949, 0.264, 0.964], ["Be", 0.0511, 0.8722, 0.6613], ["O", 0.2349, 0.7576, 0.9267], ["Be", 0.3055, 0.1008, 0.7435], ["Be", 0.8728, 0.0938, 0.508], ["O", 0.6105, 0.9841, 0.5982], ["Be", 0.1942, 0.2611, 0.6915], ["Be", 0.5867, 0.7587, 0.5703], ["O", 0.7675, 0.1881, 0.4803], ["O", 0.1196, 0.1235, 0.4515], ["Be", 0.2591, 0.0066, 0.5519], ["O", 0.5901, 0.2595, 0.8269], ["O", 0.9441, 0.4593, 0.9073], ["O", 0.4432, 0.8817, 0.8059], ["O", 0.6274, 0.6253, 0.4521], ["Be", 0.0298, 0.4192, 0.8715], ["Be", 0.983, 0.2549, 0.6152], ["O", 0.7084, 0.6535, 0.8096], ["O", 0.4434, 0.4686, 0.4749], ["O", 0.2848, 0.4339, 0.7728], ["Be", 0.6568, 0.2102, 0.9235], ["O", 0.182, 0.5116, 0.5446], ["O", 0.8163, 0.1472, 0.695], ["Be", 0.8938, 0.5861, 0.925], ["Be", 0.1623, 0.3794, 0.8091], ["Be", 0.588, 0.7611, 0.9106], ["Be", 0.4282, 0.6104, 0.7182], ["Be", 0.2128, 0.8029, 0.88], ["Be", 0.9552, 0.2514, 0.8085], ["O", 0.6048, 0.8406, 0.7569], ["O", 0.0067, 0.6801, 0.9544], ["O", 0.8132, 0.4971, 0.9635], ["O", 0.22, 0.1851, 0.6522], ["O", 0.1298, 0.1251, 0.9881], ["Be", 0.8416, 0.8952, 0.5059], ["O", 0.9239, 0.8718, 0.8616], ["Be", 0.9044, 0.0622, 0.667], ["O", 0.1379, 0.4717, 0.8474], ["Be", 0.8744, 0.1637, 0.9316], ["Be", 0.2481, 0.0288, 0.9054], ["O", 0.5188, 0.6488, 0.6839]]}, "structure_after_r2scan": {"lattice_angstrom": [[10.88, 0.0, 0.0], [0.0, 10.88, 0.0], [0.0, 0.0, 31.069]], "sites_fractional": [["Si", 0.0135, 0.024, 0.4351], ["Si", 0.2228, 0.2272, 0.4394], ["Si", 0.9833, 0.4802, 0.4341], ["Si", 0.2746, 0.7693, 0.4452], ["Si", 0.4793, 0.9796, 0.4345], ["Si", 0.787, 0.2699, 0.4369], ["Si", 0.5187, 0.5228, 0.4368], ["Si", 0.7233, 0.7274, 0.4332], ["Si", 0.1258, 0.3711, 0.3933], ["Si", 0.3686, 0.125, 0.3953], ["Si", 0.1266, 0.8709, 0.3994], ["Si", 0.3753, 0.6309, 0.3958], ["Si", 0.6278, 0.3728, 0.3975], ["Si", 0.8803, 0.1301, 0.3898], ["Si", 0.6203, 0.873, 0.3915], ["Si", 0.8728, 0.6227, 0.3933], ["Si", 0.004, 0.253, 0.3474], ["Si", 0.2475, 0.996, 0.3513], ["Si", 0.0014, 0.7504, 0.3518], ["Si", 0.2509, 0.5016, 0.3515], ["Si", 0.5004, 0.2495, 0.3521], ["Si", 0.7498, 0.001, 0.3499], ["Si", 0.496, 0.7493, 0.3486], ["Si", 0.7475, 0.4969, 0.3501], ["Si", 0.125, 0.125, 0.3064], ["Si", 0.375, 0.375, 0.3064], ["Si", 0.125, 0.625, 0.3064], ["Si", 0.375, 0.875, 0.3064], ["Si", 0.625, 0.125, 0.3064], ["Si", 0.875, 0.375, 0.3064], ["Si", 0.625, 0.625, 0.3064], ["Si", 0.875, 0.875, 0.3064], ["Si", 0.0, 0.0, 0.2626], ["Si", 0.25, 0.25, 0.2626], ["Si", 0.0, 0.5, 0.2626], ["Si", 0.25, 0.75, 0.2626], ["Si", 0.5, 0.0, 0.2626], ["Si", 0.75, 0.25, 0.2626], ["Si", 0.5, 0.5, 0.2626], ["Si", 0.75, 0.75, 0.2626], ["Si", 0.125, 0.375, 0.2189], ["Si", 0.375, 0.125, 0.2189], ["Si", 0.125, 0.875, 0.2189], ["Si", 0.375, 0.625, 0.2189], ["Si", 0.625, 0.375, 0.2189], ["Si", 0.875, 0.125, 0.2189], ["Si", 0.625, 0.875, 0.2189], ["Si", 0.875, 0.625, 0.2189], ["Si", 0.0, 0.25, 0.1751], ["Si", 0.25, 0.0, 0.1751], ["Si", 0.0, 0.75, 0.1751], ["Si", 0.25, 0.5, 0.1751], ["Si", 0.5, 0.25, 0.1751], ["Si", 0.75, 0.0, 0.1751], ["Si", 0.5, 0.75, 0.1751], ["Si", 0.75, 0.5, 0.1751], ["Si", 0.125, 0.125, 0.1313], ["Si", 0.375, 0.375, 0.1313], ["Si", 0.125, 0.625, 0.1313], ["Si", 0.375, 0.875, 0.1313], ["Si", 0.625, 0.125, 0.1313], ["Si", 0.875, 0.375, 0.1313], ["Si", 0.625, 0.625, 0.1313], ["Si", 0.875, 0.875, 0.1313], ["Si", 0.0073, 0.9904, 0.0884], ["Si", 0.2513, 0.2487, 0.0877], ["Si", 0.0, 0.4993, 0.0875], ["Si", 0.251, 0.7484, 0.0859], ["Si", 0.4996, 0.0026, 0.0858], ["Si", 0.7494, 0.2504, 0.087], ["Si", 0.4999, 0.5015, 0.0877], ["Si", 0.7446, 0.7575, 0.0888], ["Si", 0.1272, 0.3747, 0.0442], ["Si", 0.3787, 0.1302, 0.0414], ["Si", 0.1265, 0.8663, 0.0392], ["Si", 0.3754, 0.624, 0.0419], ["Si", 0.6233, 0.378, 0.0431], ["Si", 0.8821, 0.1186, 0.0485], ["Si", 0.6265, 0.8823, 0.0407], ["Si", 0.8701, 0.6305, 0.0485], ["Si", 0.0242, 0.221, 0.0059], ["Si", 0.2327, 0.0226, 0.0001], ["Si", 0.97, 0.7561, 0.999], ["Si", 0.2681, 0.4771, 0.9995], ["Si", 0.4813, 0.2796, 0.9975], ["Si", 0.7874, 0.9814, 0.0015], ["Si", 0.5198, 0.7343, 0.9994], ["Si", 0.7263, 0.5338, 0.0052], ["Be", 0.4685, 0.021, 0.6776], ["Be", 0.5101, 0.2796, 0.6578], ["O", 0.7499, 0.0125, 0.527], ["O", 0.1516, 0.9383, 0.6409], ["O", 0.6257, 0.6338, 0.9854], ["O", 0.7289, 0.7401, 0.6903], ["O", 0.8768, 0.8681, 0.9855], ["O", 0.0591, 0.5261, 0.6146], ["Be", 0.4746, 0.1631, 0.802], ["Be", 0.9492, 0.0003, 0.8608], ["Be", 0.6638, 0.0538, 0.564], ["O", 0.5666, 0.9154, 0.678], ["O", 0.594, 0.0631, 0.7992], ["O", 0.9806, 0.1184, 0.6333], ["O", 0.8855, 0.7185, 0.6208], ["Be", 0.6031, 0.3879, 0.7096], ["O", 0.2363, 0.0093, 0.7841], ["O", 0.91, 0.911, 0.6711], ["O", 0.387, 0.9707, 0.5481], ["Be", 0.3329, 0.8345, 0.9424], ["Be", 0.0669, 0.7027, 0.7616], ["O", 0.5654, 0.6411, 0.8829], ["Be", 0.9944, 0.7704, 0.8366], ["Be", 0.2271, 0.5786, 0.5845], ["O", 0.0309, 0.3431, 0.7825], ["O", 0.4301, 0.2588, 0.6145], ["O", 0.5464, 0.2353, 0.9545], ["O", 0.0535, 0.5483, 0.4721], ["Be", 0.2832, 0.1816, 0.8552], ["O", 0.5416, 0.0225, 0.4804], ["O", 0.1897, 0.1487, 0.89], ["Be", 0.8363, 0.7876, 0.6621], ["O", 0.4613, 0.3649, 0.6981], ["O", 0.2805, 0.5796, 0.7013], ["O", 0.2788, 0.283, 0.4828], ["Be", 0.2018, 0.7889, 0.6262], ["O", 0.3236, 0.9822, 0.7114], ["O", 0.9833, 0.0986, 0.5392], ["O", 0.1737, 0.7872, 0.7387], ["Be", 0.1983, 0.4973, 0.7347], ["Be", 0.4559, 0.9831, 0.5905], ["O", 0.3129, 0.7865, 0.661], ["Be", 0.6758, 0.1949, 0.7886], ["Be", 0.2015, 0.7853, 0.537], ["O", 0.4179, 0.3572, 0.5477], ["Be", 0.0806, 0.4398, 0.5724], ["O", 0.5169, 0.4849, 0.817], ["Be", 0.4878, 0.24, 0.7257], ["O", 0.3088, 0.4919, 0.616], ["Be", 0.3132, 0.1533, 0.6195], ["Be", 0.5864, 0.8817, 0.6315], ["Be", 0.8289, 0.2307, 0.7366], ["Be", 0.0873, 0.1784, 0.5567], ["O", 0.5244, 0.1489, 0.6852], ["Be", 0.6077, 0.3877, 0.8365], ["Be", 0.467, 0.582, 0.8561], ["O", 0.2063, 0.1146, 0.5784], ["Be", 0.0149, 0.9532, 0.5362], ["Be", 0.3739, 0.3841, 0.5929], ["O", 0.7206, 0.4403, 0.8577], ["O", 0.8434, 0.3628, 0.718], ["O", 0.8636, 0.5223, 0.7765], ["O", 0.6268, 0.0903, 0.8929], ["O", 0.9551, 0.2904, 0.8574], ["O", 0.2857, 0.9735, 0.9521], ["O", 0.8205, 0.2068, 0.7855], ["Be", 0.4776, 0.7686, 0.7767], ["O", 0.9461, 0.0838, 0.9006], ["Be", 0.553, 0.9349, 0.7879], ["O", 0.2159, 0.7233, 0.5822], ["O", 0.534, 0.7926, 0.5233], ["Be", 0.597, 0.5742, 0.7846], ["O", 0.1539, 0.4003, 0.6816], ["Be", 0.2791, 0.2792, 0.7685], ["O", 0.9171, 0.8479, 0.5452], ["O", 0.7751, 0.2726, 0.9167], ["O", 0.3834, 0.0176, 0.6328], ["O", 0.0931, 0.7291, 0.6596], ["Be", 0.6411, 0.6295, 0.698], ["Be", 0.8662, 0.3711, 0.9447], ["O", 0.7603, 0.7925, 0.4795], ["O", 0.5172, 0.7707, 0.6123], ["Be", 0.4436, 0.7287, 0.6511], ["O", 0.9532, 0.7351, 0.7907], ["Be", 0.8332, 0.6505, 0.793], ["O", 0.6298, 0.2595, 0.7418], ["O", 0.0259, 0.0855, 0.827], ["O", 0.8832, 0.3778, 0.4522], ["Be", 0.6653, 0.1882, 0.6946], ["O", 0.333, 0.5901, 0.8408], ["Be", 0.2639, 0.4814, 0.6632], ["Be", 0.4642, 0.9106, 0.5104], ["O", 0.263, 0.923, 0.8705], ["Be", 0.2887, 0.9392, 0.6632], ["Be", 0.6487, 0.1091, 0.5014], ["Be", 0.2441, 0.9068, 0.748], ["O", 0.3721, 0.3771, 0.9844], ["O", 0.6545, 0.5162, 0.7312], ["O", 0.5953, 0.1687, 0.5468], ["Be", 0.1427, 0.6523, 0.9456], ["Be", 0.1438, 0.1079, 0.8024], ["Be", 0.786, 0.4652, 0.7435], ["Be", 0.0079, 0.6526, 0.6283], ["O", 0.1533, 0.9163, 0.5333], ["O", 0.1989, 0.2045, 0.7343], ["O", 0.3793, 0.8787, 0.4598], ["O", 0.2286, 0.7099, 0.493], ["Be", 0.1226, 0.0829, 0.6287], ["O", 0.4707, 0.7865, 0.9508], ["O", 0.0511, 0.3035, 0.5769], ["Be", 0.9899, 0.4701, 0.7677], ["O", 0.4034, 0.1055, 0.8431], ["Be", 0.156, 0.5793, 0.5013], ["Be", 0.7052, 0.5926, 0.8613], ["O", 0.2195, 0.2388, 0.8152], ["O", 0.7601, 0.0547, 0.9557], ["Be", 0.8083, 0.3356, 0.6708], ["O", 0.6633, 0.3222, 0.6646], ["Be", 0.1926, 0.591, 0.8479], ["Be", 0.6375, 0.8396, 0.7106], ["Be", 0.0388, 0.426, 0.6506], ["Be", 0.0401, 0.1639, 0.874], ["Be", 0.8089, 0.7949, 0.888], ["O", 0.4477, 0.6311, 0.7649], ["Be", 0.3745, 0.3723, 0.5008], ["O", 0.9198, 0.3526, 0.6424], ["O", 0.7129, 0.7168, 0.559], ["Be", 0.6874, 0.9873, 0.9172], ["O", 0.1989, 0.5326, 0.9588], ["Be", 0.8238, 0.3592, 0.878], ["O", 0.8155, 0.6544, 0.8896], ["O", 0.401, 0.1923, 0.7613], ["Be", 0.2127, 0.717, 0.6949], ["O", 0.0833, 0.5653, 0.7496], ["O", 0.9261, 0.9813, 0.476], ["Be", 0.3367, 0.9646, 0.8283], ["Be", 0.8423, 0.759, 0.5739], ["Be", 0.6644, 0.7454, 0.5129], ["O", 0.122, 0.7169, 0.8515], ["O", 0.6858, 0.8497, 0.9075], ["Be", 0.5642, 0.1158, 0.8515], ["Be", 0.4967, 0.2514, 0.5645], ["Be", 0.3766, 0.5218, 0.7978], ["O", 0.9431, 0.2594, 0.964], ["Be", 0.0403, 0.8679, 0.6607], ["O", 0.2274, 0.7533, 0.9269], ["Be", 0.2928, 0.0966, 0.7426], ["Be", 0.8651, 0.0959, 0.5085], ["O", 0.6005, 0.9791, 0.5975], ["Be", 0.1816, 0.2575, 0.6901], ["Be", 0.5777, 0.7535, 0.5689], ["O", 0.7613, 0.1883, 0.4807], ["O", 0.1168, 0.1238, 0.4528], ["Be", 0.2501, 0.0056, 0.5501], ["O", 0.5797, 0.2526, 0.827], ["O", 0.9344, 0.4526, 0.907], ["O", 0.4299, 0.8746, 0.8052], ["O", 0.6247, 0.6249, 0.4535], ["Be", 0.021, 0.4116, 0.8719], ["Be", 0.9704, 0.2501, 0.6145], ["O", 0.6971, 0.648, 0.8096], ["O", 0.442, 0.4699, 0.4759], ["O", 0.275, 0.4291, 0.7727], ["Be", 0.6492, 0.2031, 0.9244], ["O", 0.1734, 0.512, 0.5442], ["O", 0.8024, 0.138, 0.6958], ["Be", 0.8845, 0.5792, 0.9254], ["Be", 0.1503, 0.3727, 0.8095], ["Be", 0.5796, 0.7528, 0.9123], ["Be", 0.4171, 0.5989, 0.717], ["Be", 0.203, 0.7981, 0.8804], ["Be", 0.9411, 0.253, 0.808], ["O", 0.5913, 0.8341, 0.756], ["O", 0.9995, 0.6764, 0.9545], ["O", 0.8067, 0.4923, 0.9639], ["O", 0.2106, 0.178, 0.6522], ["O", 0.1265, 0.1227, 0.9876], ["Be", 0.8336, 0.8944, 0.5061], ["O", 0.9139, 0.864, 0.8627], ["Be", 0.8926, 0.0571, 0.6674], ["O", 0.1284, 0.4652, 0.8477], ["Be", 0.8667, 0.1581, 0.9323], ["Be", 0.239, 0.0235, 0.9057], ["O", 0.5072, 0.6425, 0.6832]]}, "definitions": "The barrier for holes is the channel's valence edge less the insulator's, and that for electrons is the insulator's conduction edge less the channel's. By our own rule, the glass's valence edge passes over one filled level for every 20 anions, which in oxides usually puts it 0.2 to 0.7 eV under the highest, and with nitrogen can put it further. Its conduction edge passes over up to as many empty levels that are spread over fewer than ten atoms.", "run_times": ["r²SCAN and HSE06 on the channel's crystal in our DFT code (8 atoms): 26 s on 16 vCPUs (Intel Xeon).", "melt, quench and vibrations of the glass with PET-MAD, 6 runs (152 atoms): 3,662 to 5,825 s each on 4 vCPUs (AMD EPYC).", "r²SCAN relaxation of the glass in our DFT code, 6 runs (152 atoms): 61 to 230 s each on 16 vCPUs (AMD EPYC, Intel Xeon).", "levels of the glass in our DFT code, once with HSE06 and twice with dielectric-dependent PBE0, 6 runs (152 atoms): 126 to 235 s each on 16 vCPUs (AMD EPYC, Intel Xeon).", "melt and quench of the insulator on the channel with PET-MAD, 10 runs (272 atoms): 765 to 1,690 s each on 16 vCPUs (AMD EPYC, Intel Xeon).", "r²SCAN relaxation of the stack in our DFT code, 10 runs (272 atoms): 64 to 218 s each on 16 vCPUs (AMD EPYC)."]}